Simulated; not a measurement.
{"formula": "NaCr(SO4)2", "space_group": "C2/m", "property": "band gap", "method": {"name": "HSE06, without phonons or spin–orbit coupling", "program": "dft", "known_error": "In our tests on 44 magnetic insulators of 3d metals, HSE06 missed the measured gap, mostly an edge of absorption, by 0.7 eV on average, and was usually too wide."}, "notes": ["Whether the gap is direct is judged in the zone of the magnetic cell, which is twice as large as the crystal's primitive cell and folds its bands.", "Excitations within a partly filled d shell can absorb light far below this gap.", "The remaining notes are on the crystal's structure and ground state.", "r²SCAN+U can choose the wrong magnetic order, or give one to a crystal that really has none."], "structure": {"cell": {"a": 7.952, "b": 5.152, "c": 7.058, "beta": 91.7}, "sites": [["Na", "2a", 0, 0, 0], ["Cr", "2c", 0, 0, 0.5], ["S", "4i", 0.3613, 0, 0.7184], ["O", "4i", 0.2423, 0, 0.5536], ["O", "4i", 0.2843, 0, 0.9003], ["O", "8j", 0.0284, 0.265, 0.2975]], "relaxed_in": "r²SCAN+U (U = 1 eV on Cr)", "starting_structure": "a calculated one from the Materials Project"}, "values": {"band_gap_eV": 4.9, "gap_type": "indirect", "least_direct_gap_eV": 4.96, "sizes_of_the_largest_moments_within_atomic_spheres_μB": {"Cr": 2.45}}, "ground_state": {"method": "r²SCAN+U", "program": "dft", "energy_above_hull_meV_per_atom": 0, "band_gap_eV": 3.34, "magnetic_order": "antiferromagnetic"}, "run_times": {"this_property": ["HSE06 single point with band energies (24 atoms, 24 k-points, bands at 6 k-points, spin-polarised): 51 s on 16 vCPUs (Intel Xeon)."]}}